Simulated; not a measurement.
{"formula": "Y3Mg3PdCu2", "space_group": "P-62m", "property": "orbital make-up of the electronic states", "method": {"name": "r²SCAN, with Löwdin's projections of the states", "program": "our DFT code", "known_error": "In our tests on 61 crystals, our DFT code and VASP agreed within 0.05 eV on a centre and 1 point on a share nine times in ten, but another choice of orbitals often changes a share by 10 to 60% of itself, and typically moves a centre by 0.1 eV, or by 0.3 for an early metal's d and 0.7 for a metal's p."}, "notes": ["Our DFT code projects the states on free atoms' orbitals, made orthogonal by Löwdin's method, and our own script averages over energy, so counts and shares are approximate.", "A shell's centre is the mean energy of the middle 80% of its filled states, over all its element's atoms, and its marks are the means around their 10% and 90% points. Its count includes its share of the bonds, so a formally empty shell has one too.", "Energies are from the Fermi level, and states are counted down to −12 eV, or −17 for Y 4d. A shell may have gaps between its marks, so its centre is a mean and needn't be a level. Weight in a distant band can pull a mark far out, and the centre too.", "Densities of states are of both spins, and are converged to about 5%, except beside narrow peaks and in dips. Those at the Fermi level are averaged over about 0.1 eV, so beside a steep edge they take in its tail.", "The rest of the states lies in shells that aren't named, such as most elements' outer s, or in no orbital, as between the atoms. Most metals' empty p shells aren't projected on, so their neighbours' counts and shares take in part of that weight.", "The d shell of Y is wide enough to take in part of the neighbours' states, so its weight in the filled states and at the Fermi level can be too high."], "values": {"filled_shells": {"Y 4d": {"electrons_per_atom": 2.3, "centre_eV": -1.71, "lower_mark_eV": -3.9, "upper_mark_eV": -0.1}, "Pd 4d": {"electrons_per_atom": 9.6, "centre_eV": -3.38, "lower_mark_eV": -4.0, "upper_mark_eV": -2.7}, "Cu 3d": {"electrons_per_atom": 9.7, "centre_eV": -3.19, "lower_mark_eV": -3.5, "upper_mark_eV": -3.0}}, "states_at_the_fermi_level_per_eV_per_atom": 0.97, "mean_states_per_eV_per_atom_in_ranges_from_the_fermi_level": {"−1.5 to 0 eV": 0.51, "−0.3 to 0 eV": 0.89, "0 to 0.3 eV": 1.0, "0 to 1.5 eV": 0.61}, "shares_at_the_fermi_level_percent": {"Y 4d": 57, "Cu 3d": 2, "Pd 4d": 2, "the rest": 39}, "states_at_the_fermi_level_per_eV_per_atom_of_its_element": {"Y 4d": 1.66, "Pd 4d": 0.18, "Cu 3d": 0.1}}, "structure": {"cell": {"a": 7.428, "c": 4.053}, "sites": [["Y", "3f", 0.4135, 0, 0], ["Mg", "3g", 0.7571, 0, 0.5], ["Pd", "1a", 0, 0, 0], ["Cu", "2d", "1/3", "2/3", 0.5]], "relaxed_in": "r²SCAN", "starting_structure": "a calculated one from the Open Quantum Materials Database"}, "ground_state": {"method": "r²SCAN", "program": "our DFT code", "energy_above_hull_meV_per_atom": 18, "magnetic_order": "none"}, "notes_on_the_results": {"notes": ["Within 1.5 eV of the Fermi level the density of states, per eV and atom and averaged over about 0.1 eV, is highest (1.03) at +0.15 eV. It stays above half of that from −0.38 to +0.78 eV. Within 1.5 eV of the Fermi level it is lowest (0.25) at −1.10 eV."]}, "run_times": {"this_property": ["Our DFT code, r²SCAN single point with density of states (9 atoms, 324 k-points, 1,600-point k-mesh for the density of states): 25 s on 16 vCPUs (AMD EPYC)."]}}